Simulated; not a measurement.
{"formula": "Zn4V2O9", "space_group": "P2_1", "property": "surface energy and band edges", "of": {"face": "(1 1 -2)", "terminations": ["2 Zn, with 2 O (out of 3 O) at 0.13 Å and O at 0.34 Å beneath it as cut", "O (out of 3 O), with Zn at 0.37 Å beneath it as cut"]}, "method": {"name": "r²SCAN on a slab", "program": "dft"}, "notes": ["The cut isn't flat, but goes round some atoms.", "The slab's two sides differ, so its energy and stress are their means, and any pair of numbers is in the order of the terminations.", "The slab is bare and stoichiometric. A learned potential (PET-OMat) chose its cut.", "The remaining notes are on the crystal's structure and ground state.", "In our tests on thirteen oxides of pentavalent V, the gap in r²SCAN was from 13% narrower than the measured one to 30% wider, and more often wider."], "caution": "Some of these results are doubtful; see the notes after them.", "values": {"mean_surface_energy_J_per_m2": null, "ionisation_energy_eV": null, "electron_affinity_eV": null}, "structure": {"cell": {"a": 9.668, "b": 8.135, "c": 10.326, "beta": 117.27}, "sites": [["Zn", "2a", 0.0635, 0, 0.2366], ["Zn", "2a", 0.0664, 0.3882, 0.2273], ["Zn", "2a", 0.1936, 0.7517, 0.0823], ["Zn", "2a", 0.2518, 0.0068, 0.7402], ["Zn", "2a", 0.2607, 0.3816, 0.7376], ["Zn", "2a", 0.285, 0.7031, 0.3885], ["Zn", "2a", 0.3976, 0.4536, 0.2069], ["Zn", "2a", 0.4403, 0.0301, 0.2824], ["V", "2a", 0.0425, 0.7037, 0.5565], ["V", "2a", 0.144, 0.1748, 0.0035], ["V", "2a", 0.3598, 0.1894, 0.5202], ["V", "2a", 0.4678, 0.6776, 0.9696], ["O", "2a", 0.0115, 0.1824, 0.0794], ["O", "2a", 0.0581, 0.878, 0.6616], ["O", "2a", 0.0796, 0.5307, 0.6683], ["O", "2a", 0.0716, 0.3144, 0.8707], ["O", "2a", 0.131, 0.1964, 0.6013], ["O", "2a", 0.1377, 0.9768, 0.9455], ["O", "2a", 0.1848, 0.718, 0.5096], ["O", "2a", 0.1863, 0.1892, 0.3658], ["O", "2a", 0.2214, 0.5411, 0.2342], ["O", "2a", 0.2591, 0.8911, 0.2555], ["O", "2a", 0.3205, 0.2277, 0.1486], ["O", "2a", 0.3456, 0.195, 0.8852], ["O", "2a", 0.3461, 0.6294, 0.0454], ["O", "2a", 0.3825, 0.3713, 0.6076], ["O", "2a", 0.3972, 0.0253, 0.6404], ["O", "2a", 0.4154, 0.8555, 0.878], ["O", "2a", 0.4482, 0.5263, 0.8454], ["O", "2a", 0.4987, 0.1765, 0.4597]], "relaxed_in": "r²SCAN", "starting_structure": "a measured one from the Crystallography Open Database", "slab": {"atoms": 300, "thickness_A": 21.7, "surface_cell": {"a": 12.64, "b": 13.22, "gamma": 96.3}}}, "ground_state": {"method": "r²SCAN", "program": "dft", "energy_above_hull_meV_per_atom": 8, "magnetic_order": "none"}, "notes_on_the_results": {"notes": ["As cut, the slab has an electric field inside, from a polar cut or from charge that passes between its sides, and it wasn't relaxed. Another termination of this face needn't have one. Such a field tilts a slab's levels, and makes its energy depend on its thickness. So its figures are unreliable, and none is given as a value.", "The cut breaks 13.9 Zn–O (1.90 to 2.22 Å) bonds per nm², besides 0.6 Zn–O (2.47 Å) contacts, for the two new faces together."], "on_the_method": {"known_error": "None applies, since it gives no value."}}, "run_times": {"this_property": ["The learned potential PET-OMat, first guess at the structure, which DFT may not use (60 atoms): 23 s on 4 vCPUs (AMD EPYC).", "The learned potential PET-OMat, screening and relaxations of candidate slabs, 7 runs: from 10 s (at most 128 atoms) to 15 min (at most 128 atoms, 9 faces) on 16 vCPUs, summing to 44 min.", "r²SCAN single point, 22 runs: from 21 s (60 atoms, 18 k-points) to 29 min (180 atoms, 42 k-points, cell with vacuum) on 16 vCPUs (AMD EPYC), summing to 2.9 h.", "r²SCAN single point, 2 runs (300 atoms, 25 k-points, cell with vacuum): 41 to 73 min each on 32 vCPUs (Intel Xeon).", "r²SCAN relaxation in a fixed cell, 2 runs (4 k-points, cell with vacuum): 2.2 min (120 atoms, 9 steps) and 2.9 min (180 atoms, 6 steps) on 16 vCPUs (AMD EPYC).", "r²SCAN single point with band energies, 3 runs: from 24 s (60 atoms, 18 k-points, bands at 1 k-point) to 6.4 min (180 atoms, 9 k-points, bands at 14 k-points, cell with vacuum) on 16 vCPUs (AMD EPYC), summing to 7.3 min.", "HSE06 single point with band energies (60 atoms, 20 k-points, bands at 2 k-points): 2.2 min on 32 vCPUs (Intel Xeon).", "HSE06 single point (120 atoms, 4 k-points, cell with vacuum): 2.7 h on 32 vCPUs (Intel Xeon).", "Together these used 208 vCPU-hours.", "These runs were for 7 cuts of its faces together."]}}